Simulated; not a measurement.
{"formula": "Sc5HfPd4", "space_group": "P4/mmm", "property": "Bader charges", "method": {"name": "r²SCAN, with Bader's analysis of the density", "program": "our DFT code", "known_error": "In our tests on over 100 crystals, our DFT code's and VASP's mean charges of an element differed by 0.01 e in the median, and by about 0.3 e at most, in perchlorates, where our DFT code's match a calculation with all the electrons."}, "notes": ["Sites are numbered by element in the order of the structure's list, and are given only where an element's atoms differ by 0.05 e or more.", "A Bader charge is not an oxidation state: in a salt it's usually smaller, and in an alloy it also counts how the atoms share the space.", "Our own script averages the atoms' charges, and gives any maximum of the density on a bond between two like atoms of a non-metal or metalloid to those atoms.", "Electrons between the atoms, as in an electride, count as an atom's unless the density has a maximum there.", "The values leave out spin–orbit coupling."], "structure": {"cell": {"a": 3.28, "c": 17.578}, "sites": [["Sc", "1a", 0, 0, 0], ["Sc", "2g", 0, 0, 0.1889], ["Sc", "2g", 0, 0, 0.3764], ["Hf", "1d", 0.5, 0.5, 0.5], ["Pd", "2h", 0.5, 0.5, 0.0949], ["Pd", "2h", 0.5, 0.5, 0.2808]], "relaxed_in": "r²SCAN", "starting_structure": "a calculated one from the Alexandria database"}, "values": {"mean_charges_e": {"Sc": 1.5, "Hf": -0.97, "Pd": -1.63}, "charges_of_unlike_sites_e": {"Sc1": 1.6, "Sc2": 1.6, "Sc3": 1.36, "Pd1": -1.59, "Pd2": -1.68}, "mean_basin_volumes_Å3": {"Sc": 11.5, "Hf": 31.2, "Pd": 25.1}}, "ground_state": {"method": "r²SCAN", "program": "our DFT code", "energy_above_hull_meV_per_atom": 38, "magnetic_order": "none"}, "run_times": {"this_property": ["Our DFT code, r²SCAN single point with Bader charges (10 atoms, 484 k-points): 26 s on 4 vCPUs (AMD EPYC)."]}}